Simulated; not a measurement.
{"formula": "CsSnI2Cl", "space_group": "Cm", "property": "spin–orbit splittings at the band edges", "method": {"name": "r²SCAN with spin–orbit coupling", "program": "dft", "known_error": "In our tests on 11 semiconductors with no atom heavier than tellurium, r²SCAN's split-off energies were typically 5% under the measured ones (in Carrier and Wei, arXiv:cond-mat/0403409), while its gaps are usually too narrow, and its spin splittings have had only one test against measurement (Sakano et al., arXiv:1205.3005)."}, "notes": ["The bands, and so the gap, were made self-consistent with spin–orbit coupling, with no atom moved.", "Coordinates of k are in the reciprocal axes of the conventional cell.", "The remaining notes are on the crystal's structure and ground state.", "The ground state's two gaps alone don't show whether spin–orbit coupling has inverted the bands.", "With spin–orbit coupling a gap in r²SCAN+rVV10 is usually too narrow, unless the bands are inverted, so it needn't be nearer the real one than the gap without."], "caution": "Some of these results are doubtful; see the notes after them.", "values": {"r²SCAN_gap_without_the_coupling_eV": 0.48, "r²SCAN_gap_with_the_coupling_eV": 0.22, "valence_top_at": "near k = (0, 0.99, 0.5)", "conduction_bottom_at": "near k = (0.99, 0, −0.46)", "valence_spin_splitting_meV": 43, "valence_spin_splitting_coefficient_α_eV_Å": 2.4, "conduction_spin_splitting_meV": 100, "conduction_spin_splitting_coefficient_α_eV_Å": 2.8}, "structure": {"cell": {"a": 8.768, "b": 8.794, "c": 5.507, "beta": 90.67}, "sites": [["Cs", "2a", 0, 0, 0], ["Sn", "2a", 0.4743, 0, 0.4872], ["I", "4b", 0.2329, 0.2552, 0.5018], ["Cl", "2a", 0.4551, 0, 0.015]], "relaxed_in": "r²SCAN+rVV10", "starting_structure": "a calculated one, made by putting other elements into a structure from the Materials Project or the Crystallography Open Database and relaxing it with the learned potential PET-OMat"}, "ground_state": {"method": "r²SCAN+rVV10", "program": "dft", "energy_above_hull_meV_per_atom": 35, "magnetic_order": "none"}, "notes_on_the_results": {"notes": ["In so narrow a gap the coupling may have inverted the bands, which this calculation doesn't check.", "r²SCAN's gap with the coupling, 0.22 eV, is well under HSE06's, 0.70, which can make the spin splittings many times too large.", "Without the coupling, the conduction edge at the zone-boundary point k = (1, 0, −0.5) has three levels within 631 meV. With it, the second pair of levels there lies 353 meV higher than the first, and the third 861 meV higher. The closest fit to one threefold level has a split-off energy of 441 meV. That doesn't count as a value, since levels so far apart may be unrelated, and fit by chance.", "Without the coupling, the valence edge isn't a threefold level that lies clear of the other bands, so it gets no split-off energy.", "Spins at the valence edge: the band's two branches lie 43 meV apart. The edge lies 0.010 Å⁻¹ from the zone-boundary point k = (1, 0, −0.5), where time reversal makes them meet, and 12 meV higher than the band there. Near that point they part by 2αk, with a linear coefficient α of 2.36 eV Å along [0 1 0], 1.81 roughly along [2 0 −1], and next to nothing at right angles to both. The spins circle round the point at right angles to k, in Rashba's pattern. Their component along any one axis makes up at most 64% of their squared length, with each direction of k weighted by its splitting squared. Rashba's pattern makes up 93% of the spins' squared length, with the same weights.", "Spins at the conduction edge: the band's two branches lie 101 meV apart. The edge lies 0.048 Å⁻¹ from the zone-boundary point k = (1, 0, −0.5), where time reversal makes them meet, and 41 meV lower than the band there. Near that point they part by 2αk, with a linear coefficient α of 2.75 eV Å along [0 1 0], 2.06 roughly along [1 0 −1], and next to nothing at right angles to both. The edge's offset is partly in a direction with less splitting, and parts the levels only as 0.024 Å⁻¹ would at the largest α. The spins keep mostly to one axis, roughly along [0 0 1]. Their component along it makes up 100% of their squared length, with each direction of k weighted by its splitting squared. But the spin–orbit field that splits the branches keeps less to one axis than the spins do, since they follow it more fully along some axes than along others. The field's share, which is the largest α² over the sum of α² along α's three principal axes, is 64%, and counts as the overall share. Rashba's pattern makes up 52% of the spins' squared length, with the same weights.", "The remaining notes are on the crystal's structure and ground state.", "In r²SCAN+rVV10, a gap as narrow as this crystal's is often half the real one, or less."]}, "run_times": {"this_property": ["r²SCAN single point, 2 runs (5 atoms): 11 s (48 k-points) and 23 s (180 k-points) on 4 vCPUs (Intel Xeon).", "r²SCAN single point with band energies, 2 runs (5 atoms, 108 k-points): 23 s (bands at 18 k-points) and 43 s (bands at 172 k-points) on 4 vCPUs (Intel Xeon).", "r²SCAN+SOC single point with band energies (5 atoms, 75 k-points, with a search for the band edges over many further k-points): 95 s on 16 vCPUs (Intel Xeon).", "Together these used 32 vCPU-minutes."]}}